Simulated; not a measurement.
{"formula": "BaFe8As4", "space_group": "I4/m", "property": "electric field gradients and quadrupole couplings", "method": {"name": "r²SCAN", "program": "dft", "known_error": "In our tests on 74 crystals, none a known magnet or with a U, 83 quadrupole couplings lay typically 10% from the measured ones, but small ones can be far off, and in four salts with nearly degenerate d orbitals Fe's Mössbauer splittings were mostly 1.6 to 3 times too large."}, "notes": ["The gradients are for atoms at rest. Vzz is the tensor's principal value of largest size. A coupling is the size of eQVzz/h, for the isotope's tabulated quadrupole moment Q (Stone, IAEA, INDC(NDS)-0833, 2021). A site's number counts its element's sites in the structure's order.", "The remaining notes are on the crystal's structure and ground state.", "r²SCAN puts the magnetic metals Cr, Fe and Co too low in energy beside many of their compounds, so one that has been made can seem unstable, most of all where that element is among its competing phases.", "r²SCAN can give a metal moments that are too large, or that the real one lacks, and can choose the wrong order."], "caution": "Some of these results are doubtful; see the notes after them.", "structure": {"cell": {"a": 10.522, "c": 3.838}, "sites": [["Ba", "2a", 0, 0, 0], ["Fe", "8h", 0.0217, 0.3766, 0], ["Fe", "8h", 0.2081, 0.6614, 0], ["As", "8h", 0.2502, 0.4232, 0]], "relaxed_in": "r²SCAN", "starting_structure": "a calculated one from the Open Quantum Materials Database"}, "values": {"sites": {"Ba": {"Vzz_1e21_V_per_m2": 7.21, "asymmetry": 0.47, "isotope": "137Ba", "quadrupole_coupling_size_MHz": 41.1, "highest_NQR_line_MHz": 21.3}, "Fe1": {"Vzz_1e21_V_per_m2": 5.45, "asymmetry": 0.69}, "Fe2": {"Vzz_1e21_V_per_m2": 4.48, "asymmetry": 0.41}, "As": {"Vzz_1e21_V_per_m2": 4.85, "asymmetry": 0.84, "Vzz_axis": "along c", "isotope": "75As", "quadrupole_coupling_size_MHz": 36.5, "highest_NQR_line_MHz": 20.3}}}, "ground_state": {"method": "r²SCAN", "program": "dft", "energy_above_hull_meV_per_atom": 35, "magnetic_order": "antiferromagnetic"}, "notes_on_the_results": {"notes": ["By Löwdin's projections, As's p orbital along the axis of Vzz holds 1.33 electrons, and the two across it 1.38 each on average. These counts move charge from anions to cations, so they compare only between sites with like neighbours, and to about 0.03 electron. In our tests an imbalance of under 0.2 electron followed the gradient poorly.", "At Ba, Fe1 and Fe2, a coarser mesh of k-points may change the gradient by up to a quarter, or by 0.04 × 10²¹ V/m² where it is small.", "The gradients are those of the magnetic state, whose order, uneven filling of the orbitals or slight distortion can give a site a gradient or an asymmetry that the structure's symmetry forbids. Where it makes a site's atoms differ, the largest is given. Vzz runs from +2.85 to +4.85 at As, from −2.67 to +5.45 at Fe1 and from +3.28 to +4.48 at Fe2. An NQR line leaves out the hyperfine field of that order, which would split it.", "Where the asymmetry is near 1, Vzz's sign and axis say little.", "The remaining notes are on the crystal's structure and ground state.", "In its magnetic order, a distortion strains the crystal by up to 1.4% and shifts atoms by up to 0.06 Å, which is averaged out in the structure that is given."]}, "run_times": {"this_property": ["r²SCAN single point with electric field gradients, 2 runs (26 atoms, spin-polarised): 86 s (144 k-points) and 2.3 min (300 k-points) on 16 vCPUs (AMD EPYC).", "r²SCAN single point (26 atoms, 324 k-points, spin-polarised): 3.9 min on 16 vCPUs (AMD EPYC).", "Together these used 2.0 vCPU-hours."]}}